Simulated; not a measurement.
{"material": "amorphous SiO₂/largely crystalline HfO₂ with an oxide layer of 75% Nb and 25% Mo", "family": "dipole layers between amorphous silica and largely crystalline hafnia", "design": {"dopant": "Mo", "codopant": "Nb", "share": 75}, "added_cations_1e14_per_cm2": {"Mo": 1.81, "Nb": 5.44}, "method": "Learned potentials made this structure. NEP89 quenched the two films, and PET-MAD relaxed them, and then, with every mass set to 25 u, melted the middle of the stack at 5000 K, held it at 3200 K for 4.5 ps, cooled it to 1400 K in 9 ps and then to 100 K, and relaxed it. r²SCAN at 500 eV (PAW, Γ point, dipole correction) then relaxed it for up to 12 steps, towards 0.12 eV/Å. Atoms tagged 0 stayed where the potentials put them, and those tagged 2 moved as one body. The undoped stacks' and crystalline oxides' values were calculated beforehand in the DFT code, with the same PAW files. A threshold shift is the vacuum step of a blank, which is the same stack with a layer of HfO₂, less this stack's.", "check_against_measurements": "This method missed its check: for six elements, differences between mean shifts were 0.32 V off, where 0.25 was allowed and predicting no change gives 0.44. That supports a large change's direction, and not its size. The other quantities are unchecked. No measured shift was compared for Mo. No measured shift was compared for Nb.", "limits": "There is no silicon channel, gate metal or fixed charge, and the layer was put at the interface by hand. The potentials have no explicit long-range electrostatics. PET-MAD's energies favour large dipoles more than r²SCAN's do, so it probably exaggerates differences between layers. The slab's free faces can set its gap. The melt's height is fixed by an assumed volume for each oxide, which the added thickness mostly repeats.", "note": "This is one small glass. Its step scatters from glass to glass by 0.6 to 1.2 V, depending on the layer, so only the mean of many is a prediction. A state's shares are as the DFT code divides it among the atoms, and another division would give other shares.", "zero_of_the_shifts": "The blank only adds HfO₂ to HfO₂, which should shift nothing, yet its vacuum step lies 0.26 ± 0.05 V from that of the stack with no layer, for an unknown cause. So the zero of these shifts is unsure by about that much, and those from the blank were mostly more negative than the measured ones. This layer's mean shift is negative from the blank and positive from the stack with no layer, so the calculation doesn't show which way it moves a threshold.", "threshold_shift_of_all_cells_V": {"mean": -0.178, "standard_error": 0.065, "cells": 124, "mean_from_the_stack_with_no_layer": 0.084}, "r2SCAN": {"vacuum_step_hafnia_less_silica_eV": -1.14, "slab_gap_eV": 2.546, "highest_filled_state_shares": {"O": 0.95, "Si": 0.0, "Hf": 0.05, "Nb": 0.0, "Mo": 0.0}, "lowest_empty_state_shares": {"O": 0.37, "Si": 0.0, "Hf": 0.01, "Nb": 0.15, "Mo": 0.47}, "threshold_shift_V": -0.765, "largest_force_left_eV_per_angstrom": 0.085, "dopants": {"Mo": {"effective_coordination_number": 3.6, "oxygen_bond_angstrom": 1.774, "share_of_its_oxygens_on_Si": 0.25, "share_of_its_oxygens_on_Hf": 0.12}, "Nb": {"effective_coordination_number": 4.74, "oxygen_bond_angstrom": 1.919, "share_of_its_oxygens_on_Si": 0.42, "share_of_its_oxygens_on_Hf": 0.38}}, "Si_O_Si_bridges": 40, "oxygens_on_one_Si": 16, "O_O_bonds": 0}, "structure_from_the_learned_potentials": {"cell_angstrom": [10.5, 10.5, 30.0], "elements": "O O O O O Si O Si O O O O Si O Si O Si O Si O O O O Si O Si Si Si O Si O O O Si O Si Si O Si Si O O Si O O Si O Si O O O O O O O Si Si O O O O Si O O O O O O Si O O Si O Hf O O O O Hf Hf O O Hf O O Hf O O Hf O Hf O O O O O Hf O Hf O O O O O O O Hf O O O Hf Hf Hf O O Hf O Hf Hf O O O Hf Hf Hf O O O O O O Hf Hf Hf O O Hf O O O O O O Hf O O Nb Nb O O Nb Nb O O O O O O O O O O Nb Mo O O O Mo O O Nb O O", "tags": "00010111010101100110000000010110111000000010110111001100010111111011110112222121121122112121222212112222122121122112121222111122211211121111121211111111111111111111111111111", "positions_angstrom": [[1.98, 3.914, 7.878], [7.871, 2.614, 7.996], [5.545, 5.747, 6.5], [3.85, 7.324, 8.835], [4.013, 0.08, 5.92], [0.752, 1.999, 11.66], [2.85, 7.323, 11.538], [2.05, 6.629, 12.774], [9.98, 6.447, 5.118], [6.971, 2.175, 12.658], [4.756, 4.007, 8.267], [4.617, 0.968, 12.324], [0.583, 4.335, 8.607], [5.305, 7.994, 10.55], [3.089, 0.448, 12.248], [0.914, 9.46, 8.857], [7.845, 2.907, 6.381], [0.29, 3.54, 11.753], [1.914, 0.15, 9.478], [8.814, 4.104, 5.859], [8.344, 1.584, 5.545], [6.611, 7.559, 8.177], [1.002, 4.284, 5.464], [5.262, 9.753, 6.536], [1.362, 9.98, 6.343], [8.335, 0.04, 6.068], [10.143, 5.045, 5.958], [7.297, 1.37, 16.502], [5.351, 8.254, 5.912], [7.807, 4.653, 10.834], [7.877, 10.487, 15.808], [2.798, 0.661, 8.171], [0.596, 6.119, 12.335], [4.466, 7.843, 16.037], [2.171, 1.798, 12.396], [9.176, 7.733, 5.756], [5.084, 4.227, 6.698], [10.095, 8.07, 7.053], [2.203, 3.553, 6.29], [0.196, 9.522, 7.408], [6.27, 3.27, 6.13], [4.989, 9.603, 8.123], [5.425, 2.339, 12.182], [9.394, 0.018, 7.323], [8.758, 0.787, 9.751], [5.191, 4.322, 9.784], [2.123, 1.965, 5.985], [3.977, 6.966, 10.445], [5.452, 9.057, 15.723], [6.668, 5.014, 9.752], [6.756, 10.362, 6.407], [8.835, 9.25, 5.139], [6.346, 5.143, 14.944], [2.877, 5.294, 13.246], [10.26, 2.956, 8.78], [2.582, 0.539, 6.572], [6.294, 7.138, 6.629], [2.84, 10.229, 10.776], [7.734, 7.048, 5.948], [4.235, 5.371, 10.57], [8.263, 3.134, 10.516], [0.129, 5.072, 11.238], [9.157, 5.519, 10.74], [5.973, 0.848, 17.294], [1.007, 1.329, 10.177], [10.331, 5.324, 7.561], [5.203, 2.974, 10.709], [1.05, 5.136, 9.916], [8.825, 2.329, 9.243], [7.256, 4.788, 12.334], [3.7, 4.014, 5.881], [5.274, 8.211, 8.914], [1.4, 3.006, 17.148], [1.805, 7.325, 23.354], [5.302, 0.642, 24.882], [0.054, 0.955, 23.056], [5.301, 3.449, 24.82], [5.017, 4.79, 20.835], [8.805, 2.074, 23.349], [5.293, 0.96, 19.398], [7.188, 10.232, 19.146], [1.802, 0.642, 24.877], [3.517, 3.358, 20.681], [4.589, 9.584, 18.748], [5.306, 8.702, 24.828], [5.306, 7.326, 23.359], [3.395, 7.278, 19.279], [4.325, 6.784, 14.828], [3.555, 9.99, 24.454], [1.832, 7.748, 21.362], [0.056, 9.992, 24.452], [9.674, 4.975, 20.154], [3.554, 0.956, 23.062], [8.805, 5.889, 24.88], [5.3, 5.888, 24.882], [7.058, 8.734, 22.877], [8.686, 1.174, 19.387], [0.054, 6.208, 23.06], [6.24, 9.146, 17.572], [5.312, 10.122, 21.025], [1.803, 5.888, 24.875], [3.554, 6.209, 23.06], [1.801, 3.449, 24.815], [7.054, 6.21, 23.067], [8.771, 5.639, 17.272], [3.548, 3.478, 22.865], [0.052, 4.738, 24.444], [6.918, 2.277, 19.407], [0.054, 8.729, 22.874], [1.91, 4.281, 19.656], [0.182, 3.353, 20.608], [3.55, 4.739, 24.446], [5.303, 2.074, 23.353], [8.803, 2.45, 21.119], [8.843, 7.446, 14.865], [7.056, 9.992, 24.458], [7.078, 5.2, 19.493], [1.803, 2.074, 23.346], [7.087, 8.989, 20.793], [1.808, 8.7, 24.823], [8.803, 3.45, 24.818], [0.049, 3.48, 22.861], [1.785, 7.959, 18.107], [5.255, 6.299, 19.386], [0.142, 8.734, 20.728], [9.104, 10.107, 20.698], [7.052, 3.483, 22.867], [7.054, 0.959, 23.068], [8.806, 8.701, 24.831], [9.843, 10.395, 17.605], [1.836, 2.346, 21.313], [7.052, 4.739, 24.451], [6.81, 3.681, 20.783], [3.61, 8.795, 20.632], [4.271, 4.765, 18.367], [8.809, 0.643, 24.879], [8.735, 6.406, 19.228], [1.782, 9.441, 19.572], [5.268, 7.536, 21.157], [1.793, 7.63, 13.993], [10.387, 9.694, 14.486], [3.563, 8.732, 22.872], [8.774, 7.547, 21.127], [8.806, 7.328, 23.36], [8.796, 4.517, 14.601], [2.711, 10.073, 13.554], [7.215, 3.632, 13.914], [4.252, 4.938, 14.479], [7.556, 9.959, 12.148], [3.735, 2.136, 19.144], [1.608, 9.269, 14.932], [8.139, 5.973, 15.608], [5.269, 2.28, 21.247], [5.246, 7.182, 17.332], [3.46, 4.204, 15.872], [0.533, 8.389, 16.491], [8.492, 1.949, 17.433], [10.495, 2.042, 19.068], [2.976, 8.422, 16.398], [1.761, 6.0, 17.426], [6.886, 7.7, 19.239], [8.062, 8.16, 17.136], [2.545, 4.43, 17.816], [0.312, 1.538, 16.912], [1.58, 0.399, 16.305], [6.954, 2.467, 15.375], [9.895, 8.991, 11.197], [8.999, 10.404, 11.408], [10.032, 1.166, 12.354], [10.462, 7.584, 19.058], [9.257, 9.18, 16.141], [5.05, 3.467, 13.379], [10.12, 1.945, 15.439]]}, "structure_after_r2SCAN": {"cell_angstrom": [10.5, 10.5, 30.0], "elements": "O O O O O Si O Si O O O O Si O Si O Si O Si O O O O Si O Si Si Si O Si O O O Si O Si Si O Si Si O O Si O O Si O Si O O O O O O O Si Si O O O O Si O O O O O O Si O O Si O Hf O O O O Hf Hf O O Hf O O Hf O O Hf O Hf O O O O O Hf O Hf O O O O O O O Hf O O O Hf Hf Hf O O Hf O Hf Hf O O O Hf Hf Hf O O O O O O Hf Hf Hf O O Hf O O O O O O Hf O O Nb Nb O O Nb Nb O O O O O O O O O O Nb Mo O O O Mo O O Nb O O", "tags": "00010111010101100110000000010110111000000010110111001100010111111011110112222121121122112121222212112222122121122112121222111122211211121111121211111111111111111111111111111", "positions_angstrom": [[1.98, 3.914, 7.878], [7.871, 2.614, 7.996], [5.545, 5.747, 6.5], [3.862, 7.315, 8.844], [4.013, 0.08, 5.92], [0.796, 1.923, 11.693], [2.925, 7.253, 11.569], [2.211, 6.474, 12.806], [9.98, 6.447, 5.118], [7.068, 2.023, 12.541], [4.756, 4.007, 8.267], [4.678, 0.862, 12.218], [0.583, 4.335, 8.607], [5.34, 7.981, 10.545], [3.148, 0.34, 12.218], [0.914, 9.46, 8.857], [7.845, 2.907, 6.381], [0.352, 3.468, 11.774], [1.923, 0.128, 9.472], [8.814, 4.104, 5.859], [8.344, 1.584, 5.545], [6.611, 7.559, 8.177], [1.002, 4.284, 5.464], [5.262, 9.753, 6.536], [1.362, 9.98, 6.343], [8.335, 0.04, 6.068], [10.143, 5.045, 5.958], [7.514, 1.129, 16.486], [5.351, 8.254, 5.912], [7.844, 4.63, 10.883], [8.052, 10.173, 15.908], [2.798, 0.661, 8.171], [0.735, 5.995, 12.408], [4.694, 7.652, 16.01], [2.21, 1.668, 12.426], [9.176, 7.733, 5.756], [5.084, 4.227, 6.698], [10.095, 8.07, 7.053], [2.203, 3.553, 6.29], [0.196, 9.522, 7.408], [6.27, 3.27, 6.13], [4.989, 9.603, 8.123], [5.509, 2.223, 12.122], [9.394, 0.018, 7.323], [8.756, 0.778, 9.752], [5.246, 4.296, 9.779], [2.123, 1.965, 5.985], [4.028, 6.938, 10.447], [5.65, 8.889, 15.709], [6.722, 4.998, 9.776], [6.756, 10.362, 6.407], [8.835, 9.25, 5.139], [6.547, 4.876, 15.009], [3.081, 5.154, 13.221], [10.26, 2.956, 8.78], [2.582, 0.539, 6.572], [6.294, 7.138, 6.629], [2.848, 10.152, 10.745], [7.734, 7.048, 5.948], [4.294, 5.346, 10.556], [8.312, 3.13, 10.519], [0.184, 5.012, 11.29], [9.198, 5.498, 10.878], [6.175, 0.671, 17.283], [1.028, 1.3, 10.19], [10.331, 5.324, 7.561], [5.257, 2.937, 10.689], [1.042, 5.113, 9.929], [8.833, 2.319, 9.239], [7.265, 4.678, 12.377], [3.7, 4.014, 5.881], [5.278, 8.211, 8.914], [1.612, 2.78, 17.136], [2.048, 7.123, 23.324], [5.546, 0.44, 24.852], [0.298, 0.754, 23.026], [5.545, 3.247, 24.79], [5.265, 4.588, 20.821], [9.049, 1.873, 23.319], [5.52, 0.763, 19.358], [7.424, 10.018, 19.108], [2.046, 0.441, 24.847], [3.756, 3.164, 20.642], [4.835, 9.366, 18.718], [5.549, 8.5, 24.798], [5.549, 7.124, 23.329], [3.641, 7.071, 19.265], [4.591, 6.622, 14.776], [3.799, 9.789, 24.424], [2.073, 7.535, 21.329], [0.3, 9.791, 24.422], [9.898, 4.755, 20.148], [3.797, 0.755, 23.032], [9.048, 5.688, 24.849], [5.543, 5.687, 24.852], [7.302, 8.532, 22.847], [8.914, 0.959, 19.368], [0.298, 6.007, 23.03], [6.487, 8.936, 17.538], [5.553, 9.92, 20.996], [2.046, 5.687, 24.845], [3.797, 6.008, 23.029], [2.044, 3.248, 24.785], [7.297, 6.008, 23.037], [9.05, 5.352, 17.248], [3.791, 3.277, 22.835], [0.295, 4.536, 24.414], [7.158, 2.07, 19.376], [0.297, 8.528, 22.844], [2.113, 4.064, 19.64], [0.425, 3.13, 20.59], [3.794, 4.537, 24.416], [5.546, 1.873, 23.323], [9.035, 2.231, 21.095], [9.122, 7.162, 14.855], [7.299, 9.79, 24.428], [7.314, 4.989, 19.466], [2.046, 1.872, 23.316], [7.314, 8.776, 20.76], [2.051, 8.498, 24.793], [9.046, 3.249, 24.788], [0.293, 3.278, 22.831], [2.033, 7.742, 18.104], [5.49, 6.083, 19.371], [0.378, 8.512, 20.704], [9.34, 9.89, 20.668], [7.296, 3.282, 22.837], [7.298, 0.758, 23.038], [9.049, 8.5, 24.801], [10.08, 10.16, 17.598], [2.085, 2.132, 21.282], [7.296, 4.538, 24.421], [7.057, 3.462, 20.755], [3.851, 8.59, 20.612], [4.47, 4.532, 18.389], [9.052, 0.441, 24.849], [8.978, 6.175, 19.208], [2.018, 9.231, 19.553], [5.516, 7.334, 21.126], [2.02, 7.439, 14.063], [10.578, 9.463, 14.504], [3.806, 8.531, 22.842], [9.014, 7.329, 21.088], [9.049, 7.127, 23.33], [8.964, 4.25, 14.526], [2.847, 9.92, 13.518], [7.359, 3.408, 13.882], [4.455, 4.775, 14.462], [7.617, 9.83, 12.135], [3.954, 1.924, 19.115], [1.828, 9.1, 14.946], [8.383, 5.708, 15.604], [5.508, 2.08, 21.209], [5.47, 6.975, 17.294], [3.659, 4.057, 15.86], [0.762, 8.173, 16.501], [8.714, 1.724, 17.398], [10.716, 1.827, 19.046], [3.198, 8.214, 16.378], [1.982, 5.788, 17.428], [7.12, 7.492, 19.204], [8.279, 7.829, 17.084], [2.755, 4.205, 17.788], [0.523, 1.301, 16.911], [1.822, 0.172, 16.316], [7.206, 2.142, 15.271], [9.95, 8.974, 11.143], [9.027, 10.358, 11.392], [10.063, 1.095, 12.376], [10.708, 7.355, 19.035], [9.488, 8.892, 16.139], [5.178, 3.26, 13.395], [10.36, 1.689, 15.422]]}, "run_times": ["melt and quench of 2 cells with the learned potential PET-MAD, 64 runs (173 atoms): 2,499 to 8,274 s each on 4 vCPUs (AMD EPYC, Intel Xeon).", "r²SCAN relaxation, 127 runs (173 atoms): 129 to 1,338 s each on 16 vCPUs (AMD EPYC, Intel Xeon).", "HSE06 single point, 4 runs (173 atoms): 445 to 1,099 s each on 16 vCPUs (AMD EPYC, Intel Xeon)."]}